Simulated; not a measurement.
{"formula": "CrN", "space_group": "Fm-3m", "property": "the phonon spectrum, its stability, and the vibrational entropy and zero-point energy", "method": {"name": "harmonic phonons, starting from the crystal as relaxed in r²SCAN", "program": "dft", "settings": {"functional": "PBEsol"}, "run_in": "PBEsol", "as_run": ["The crystal was first relaxed again in that method, from 8.88 to 8.36 Å³ per atom and space group Pmmn, with 4 atoms in its primitive cell. There it has lost its gap, so these are the phonons of another electronic state. Its largest moment there is 1.88 μB, where r²SCAN gave 2.33.", "In PBEsol the crystal relaxed again into space group Pmmn. So a difference from a value for the ground state's structure may be partly the structure's."], "by_quantity": ["standard entropy: PBEsol, harmonic, at 298 K, on the crystal relaxed again in that; relaxed again into space group Pmmn", "heat capacity: PBEsol, harmonic, at constant volume, at 298 K, on the crystal relaxed again in that; relaxed again into space group Pmmn", "highest phonon at Γ without LO–TO splitting: PBEsol, harmonic, on the crystal relaxed again in that; relaxed again into space group Pmmn"], "in_general": "Force constants come from frozen waves, after relaxing the crystal again if the functional is another, and the LO–TO splitting from Born charges. Anharmonicity is left out, so a structure that heat keeps stable can have imaginary modes. Soft modes depend strongly on the cell, and therefore on the functional. Nine in ten simple crystals' entropies lie within 6% of measured ones (76 tests; CRC Handbook; Robie and Hemingway, 1995). The DFT code gives the forces and Born charges. Our own scripts find the force constants and frequencies at the calculated wavevectors. phonopy interpolates between them, and the scripts sum over its modes."}, "notes": ["Dispersion: every mode's frequency in cm⁻¹ along three lines from Γ, in the reciprocal axes of the conventional cell, up to the wave that doubles the primitive cell. A point with * is interpolated. On a superlattice under 10 Å across, a low mode with * can be off by half or more, as one was in HfVGe."], "caution": "Some of these results are doubtful; see the notes after them.", "structure": {"cell": {"a": 4.142}, "sites": [["Cr", "4a", 0, 0, 0], ["N", "4b", 0.5, 0.5, 0.5]], "relaxed_in": "r²SCAN", "starting_structure": "a measured one from the Crystallography Open Database"}, "values": {"has_no_imaginary_phonon_by_PBEsol": "True (relaxed again into space group Pmmn)", "lowest_optical_phonon_at_Γ_(negative_if_imaginary)_by_PBEsol_in_cm⁻¹": "221 (relaxed again into space group Pmmn)", "highest_phonon_at_Γ_without_the_LO_shift_by_PBEsol_in_cm⁻¹": "551 (relaxed again into space group Pmmn)", "lowest_phonon_among_the_waves_that_double_the_cell_(negative_if_imaginary)_by_PBEsol_in_cm⁻¹": "101 (relaxed again into space group Pmmn)", "most_imaginary_phonon_(negative_or_0_if_there_is_none)_by_PBEsol_in_cm⁻¹": "0 (relaxed again into space group Pmmn)", "top_of_the_phonon_spectrum_by_PBEsol_in_cm⁻¹": "651 (relaxed again into space group Pmmn)", "mean_phonon_frequency_by_PBEsol_in_cm⁻¹": "372 (relaxed again into space group Pmmn)", "ratio_of_the_lowest_phonon_gap's_upper_edge_to_its_lower_(1_if_there_is_no_gap)_by_PBEsol": "1 (relaxed again into space group Pmmn)", "zero-point_energy_by_PBEsol_in_meV_per_atom": "69.2 (relaxed again into space group Pmmn)", "vibrational_entropy_at_298_K_by_PBEsol_in_J/(K·mol_of_atoms)": "16.6 (relaxed again into space group Pmmn)", "harmonic_heat_capacity_at_298_K_by_PBEsol_in_J/(K·mol_of_atoms)": "18.8 (relaxed again into space group Pmmn)"}, "notes_on_the_results": {"notes": ["Harmonic phonons with PBEsol, by frozen waves at 9 distinct wavevectors, interpolated by phonopy from a superlattice that is at least 8 Å across. The crystal was first relaxed again in that method, from 8.88 to 8.36 Å³ per atom and space group Pmmn, with 4 atoms in its primitive cell. There it has lost its gap, so these are the phonons of another electronic state. Its largest moment there is 1.88 μB, where r²SCAN gave 2.33. The electrons are smeared by 0.15 eV, which weakens any anomaly that comes from the Fermi surface.", "Structure in PBEsol: {\"group\": \"Pmmn\", \"origin\": 2, \"cell\": {\"a\": 2.965, \"b\": 4.014, \"c\": 2.811}, \"sites\": [[\"Cr\", \"2a\", 0.25, 0.25, 0.1986], [\"N\", \"2b\", 0.25, 0.75, 0.2894]]} Neighbours: Cr has 6 N (4 at 2.02 and 2 at 2.07 Å) and 12 Cr at 2.73 to 3.02 Å [CrN₆ octahedron, angles 85 to 95°]. N has 6 Cr (4 at 2.02 and 2 at 2.07 Å).", "Stability: no mode is imaginary at the wavevectors that were calculated. Between them the interpolation dips to 29i cm⁻¹ in a few modes, which is probably its own error. Calculated directly at q = (0, 0, 1/6), where it gave 29i, the lowest mode is 67 cm⁻¹. Here q is in the reciprocal axes of the conventional cell.", "At Γ the optical modes are at 221, 222, 222, 223, 375, 381, 465, 479 and 551 cm⁻¹. The whole spectrum's top is 651 cm⁻¹.", "On the zone's boundary, where a wave doubles the cell, the lowest mode at each point is 101 cm⁻¹ at q = (1/2, 0, 1/2), 101 cm⁻¹ at q = (0, 0, 1/2), 160 cm⁻¹ at q = (1/2, 1/2, 1/2), 168 cm⁻¹ at q = (0, 1/2, 0), 191 cm⁻¹ at q = (1/2, 0, 0), 205 cm⁻¹ at q = (0, 1/2, 1/2) and 236 cm⁻¹ at q = (1/2, 1/2, 0). The softest has 94% of its kinetic energy on Cr, and moves the atoms mostly along c. Cr moves furthest.", "The spectrum has no gap wider than 6 cm⁻¹.", "The mean frequency is 372 cm⁻¹. By element it is 240 for Cr and 504 for N. At 298 K the root-mean-square displacement along one axis, averaged over all directions, is 0.064 Å for Cr and 0.066 Å for N. No displacement here counts as a value, and each may be far off, since they rest on the longest waves, which the interpolation makes too soft.", "The zero-point energy is 69.2 meV per atom, and the vibrational free energy, with it, is 48 meV per atom at 298 K, −29 at 600 K and −186 at 1000 K. At 298 K the entropy is 16.6 and the heat capacity at constant volume 18.8 J/(K·mol of atoms), which is 76% of 3R. These leave out anharmonicity, thermal expansion, the electrons' part and the spins' part.", "Along (ζ, 0, 0), ζ = 0: 0 (×3), 221, 222, 222, 223, 375, 381, 465, 479, 551; ζ = 1/8*: 64, 94, 136, 221, 224, 249, 282, 406, 420, 469, 505, 544; ζ = 1/4*: 120, 155, 218, 230, 243, 299, 400, 477, 480, 499, 526, 562; ζ = 3/8*: 162, 198, 208, 232, 312, 337, 486, 499, 508, 538, 578, 610; ζ = 1/2: 191 (×2), 223 (×2), 343 (×2), 495 (×2), 547 (×2), 619 (×2).", "Along (0, ζ, 0), ζ = 0: as above; ζ = 1/8*: 41, 47, 96, 189, 220, 220, 269, 373, 378, 474, 483, 558; ζ = 1/4*: 83, 92, 168, 184, 212, 220, 310, 353, 387, 460, 522, 576; ζ = 3/8*: 129, 133, 187, 196, 199, 229, 334, 339, 402, 440, 563, 591; ζ = 1/2: 168 (×2), 169 (×2), 219 (×2), 339 (×2), 420 (×2), 588 (×2).", "Along (0, 0, ζ), ζ = 0: as above; ζ = 1/8*: 31i, 88, 106, 225, 226, 226, 305, 401, 430, 472, 499, 554; ζ = 1/4*: 38, 141, 173, 231, 234, 238, 450, 465, 477, 527, 541, 554; ζ = 3/8*: 87, 165, 212, 232, 243, 249, 463, 529, 543, 565, 573, 602; ζ = 1/2: 101, 172, 228, 232, 240, 262, 449, 536, 560, 578, 613, 624.", "In PBEsol the crystal relaxed again into space group Pmmn. So a difference from a value for the ground state's structure may be partly the structure's."], "on_the_method": {"caveats": ["Stability: no mode is imaginary at the wavevectors that were calculated. Between them the interpolation dips to 29i cm⁻¹ in a few modes, which is probably its own error."]}}, "run_times": {"this_calculation": ["PBEsol single point, 2 runs (8 atoms, spin-polarised): 18 s (120 k-points) and 42 s (1,296 k-points) on 4 vCPUs (Intel Xeon).", "PBEsol single point, 28 runs (spin-polarised): from 16 s (8 atoms, 1,960 k-points) to 9.6 min (32 atoms, 490 k-points) on 16 vCPUs, summing to 93 min.", "PBEsol relaxation, 2 runs (8 atoms, spin-polarised): 21 s (1,296 k-points, 4 steps) and 42 s (540 k-points, 10 steps) on 16 vCPUs.", "phonopy, phonon spectrum and thermal properties from given force constants (4 atoms): 2 s on 4 vCPUs (AMD EPYC).", "phonopy, phonon dispersion from given force constants (4 atoms): 2 s on 4 vCPUs (AMD EPYC).", "Together these used 25 vCPU-hours."]}}